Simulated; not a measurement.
{"formula": "Si", "crystal": "Si", "space_group": "Fd-3m", "property": "how much a point defect lowers the lattice thermal conductivity", "of": {"defect": "Nb on Si's site", "site": "8a (0.125, 0.125, 0.125)", "charge": 1, "unpaired_electrons": 0, "guest's_distance_from_that_site_in_r²SCAN_Å": 0.87, "masses_amu": {"Nb": 92.9, "Si": 28.1}, "1e20_per_cm3_as_percent_of_the_atoms": 0.2}, "series": ["Defects on Si's site in Si, at a charge of +1, as scatterers of heat", "Nb on Si's site in Si, at each charge, as a scatterer of heat", "Nb on Si's site in different crystals, at a charge of +1, as a scatterer of heat"], "method": {"programs": "VASP 6.6.1 for the forces, phono3py 4.13 for three-phonon scattering and the Boltzmann equation, FourPhonon 1.3 for four-phonon scattering, and our own scripts for the sum over the three lowest branches, isotope scattering (by Tamura's formula), relaxations, force constants and T-matrix", "steps": ["The defect's spin and starting structure were taken from a separate search of ours in VASP, among several structures. By that search's energies in r²SCAN, set against HSE06's band edges, this is its stable charge for Fermi levels from 0 to 0.42 eV above the valence-band top, in a gap of 1.14 eV.", "It was relaxed in r²SCAN in supercells of 64 and 216 sites, and from r²SCAN's structure in HSE06 and in PBEsol in 64, each at that method's own lattice constants, in a uniform background charge. Since one k-point can distort a defect in the small supercell, r²SCAN relaxed it there with 4 symmetric ones, and the force that one alone then leaves was taken out of the other two methods' relaxations. Its distances and stretching constants are given for the large supercell in r²SCAN, and for the small one in the other two.", "In each of those, force constants were calculated for the guest and its first neighbours, and for any far-moved or spin-bearing atoms and their neighbours, by moves of ±0.02 Å, with symmetry used for equivalent atoms. In r²SCAN's small supercell that was done for the nearest 20 atoms, out to about the second neighbours, and every method takes the outer ones' part from there. HSE06 and PBEsol take the change from the small supercell to the large one from r²SCAN. Further out, to about 11 Å, the change in the force constants comes from the defect's strain and the pure crystal's third-order constants.", "Each phonon's rate of scattering is the T-matrix's, which holds to all orders for one defect in an endless crystal (after Mingo and others, 2010). It's averaged over the defect's orientations, multiplied by the concentration, and added to the phonon's other rates. A rate that is given for a frequency is a weighted mean over the phonons within about 12% of it, each scaled to it as the fourth power (or within about 20% and as the square, for the pure crystal's). So near a sharp resonance it can be far from the rate at that very frequency. Mass and bonds interfere, so their separate parts don't add up to the whole. A resonance here is a frequency at which one scattering channel's phase shift rises through an odd multiple of π/2, where that channel scatters as strongly as it can. It may be sharp or very broad, and is counted only if the shift goes on by at least 0.1π before it falls back. The shifts are found with the crystal's spectrum smoothed over about 0.2% of its highest frequency, so a resonance that needs a sharper feature of that spectrum, such as a flat band's edge, isn't counted. In 200 tests on coarser grids of frequencies and wavevectors, 96% gave the same result within 3%. In the others the lowest resonance moved by up to 60%, or was found on only one grid.", "The pure crystal was relaxed in each method, at 0 K and with no thermal expansion. HSE06's was relaxed in r²SCAN with the hybrid's change in the forces and stress added, as found in a supercell of 64 atoms.", "Its harmonic force constants come from moving each atom by ±0.02 Å, in r²SCAN in a supercell of 216 atoms. HSE06's and PBEsol's are those, plus the method's own difference from r²SCAN in 64 atoms. Each supercell has one k-point, away from Γ, and a cutoff of 420 eV.", "Its third- and fourth-order constants were fitted to the forces in small, randomly shaken supercells, in r²SCAN and in PBEsol. HSE06 has no fit of its own. It takes r²SCAN's, with the third order multiplied by 1.02, the ratio of the two methods' cubic forces in one shaken supercell.", "The conductivity is the lattice's alone, with three-phonon, four-phonon and natural isotope scattering, and is a mean over directions unless one is named. Relaxation times were summed over a mesh of 29,791 wavevectors, except in the three lowest branches, which our own script summed over 6,000 distinct ones that crowd towards Γ. There the three- and four-phonon rates are interpolated, with the three-phonon ones near Γ calculated on meshes two and four times as fine. For longer waves than were calculated, both are taken to fall as the square of the frequency. What the full solution of the Boltzmann equation adds to the relaxation times' result was taken from a mesh of 9,261 wavevectors, and the tunnelling between branches was added."], "known_error": "This method missed our pass mark against measurements at 300 K. For 11 impurities that give few free carriers, r²SCAN's added thermal resistivity is typically off by a factor of 1.6, either way, where the mark was 1.5. The worst three are off by 2.5 to 3, and the conductivity itself typically by 22%. Of 21 pairs of their samples that differ clearly, 15 are in the right order. A twelfth impurity gave no result. It's much worse for dopants that give free carriers. For five in Si, 3C-SiC and GaN, the measured added resistivity is typically four times r²SCAN's, and can be far more, probably because the carriers' own scattering is left out. So these values aren't those of a crystal with that many free carriers. The change in the force constants is cut off beyond the nearest atoms, in every method alike. Against r²SCAN's own forces for a frozen sound wave, on ten dopants, that put the bonds' part of the scattering off by about 10% in the middle of the acoustic band, and by a typical factor of 1.5 (2.7 at worst) at the lowest frequencies tested, either way. Against published calculations of 12 defects, r²SCAN's added resistivity is within 40% for nine. For three shallow dopants it's about two to four times smaller than theirs, which we haven't explained."}, "results": {"r²SCAN": {"mean_conductivity_at_300_K_without_free_carriers_W_per_m_K": {"pure": 159, "1e17 per cm³": 158, "1e18 per cm³": 152, "1e19 per cm³": 122, "1e20 per cm³": 60.1, "1e21 per cm³": 19.2}, "defects_per_cm3_that_lower_it_by": {"a tenth": 2.8e+18, "half": 4.9e+19}, "with_1e20_defects_per_cm3": {"fall_at_300_K_percent": 62, "added_thermal_resistivity_at_300_K_m_K_per_kW": 10, "conductivity_at_300_K_with_part_of_the_scattering_W_per_m_K": {"the change of mass alone": 84.0, "the change of the bonds alone": 78.4}, "other_conductivities_W_per_m_K": {"at 200 K": {"pure": 285, "with_defects": 84.7}, "at 400 K": {"pure": 110, "with_defects": 48.4}, "at 600 K": {"pure": 67.1, "with_defects": 35.5}, "with boundaries that limit free paths to 20 nm, at 300 K": {"pure": 17.9, "with_defects": 11.4}, "with boundaries that limit free paths to 100 nm, at 300 K": {"pure": 46.2, "with_defects": 19.5}, "with boundaries that limit free paths to 1000 nm, at 300 K": {"pure": 95.0, "with_defects": 29.9}}, "below_which_half_of_the_heat_is_carried_by_relaxation_times_at_300_K": {"frequency_THz": {"pure": 3.1}, "free_path_nm": {"pure": 370}}, "mean_scattering_rates_of_phonons_at_300_K_per_ns": {"1 THz": {"by_the_defects": 0.35, "by_their_mass_alone": 0.16, "by_their_bonds_alone": 0.18, "in_the_pure_crystal": 0.95}, "1.5 THz": {"by_the_defects": 2.2, "by_their_mass_alone": 1.0, "by_their_bonds_alone": 1.0, "in_the_pure_crystal": 2.5}, "2 THz": {"by_the_defects": 10, "by_their_mass_alone": 4.7, "by_their_bonds_alone": 3.8, "in_the_pure_crystal": 5.5}, "3 THz": {"by_the_defects": 290, "by_their_mass_alone": 130, "by_their_bonds_alone": 43, "in_the_pure_crystal": 14}, "4 THz": {"by_the_defects": 190, "by_their_mass_alone": 94, "by_their_bonds_alone": 120, "in_the_pure_crystal": 41}, "6 THz": {"by_the_defects": 150, "by_their_mass_alone": 51, "by_their_bonds_alone": 110, "in_the_pure_crystal": 53}}}, "lowest_resonance": {"frequency_THz": 3.1}, "the_guest's_neighbours": [{"to": "3 Si", "distance_Å": 2.46, "stretching_constant_eV_per_Å2": 10.0}, {"to": "1 Si", "distance_Å": 2.78, "stretching_constant_eV_per_Å2": 2.8}, {"to": "3 Si", "distance_Å": 3.12, "stretching_constant_eV_per_Å2": 0.5}], "Si's_neighbours_in_the_pure_crystal": [{"to": "4 Si", "distance_Å": 2.36, "stretching_constant_eV_per_Å2": 7.8}], "principal_stiffnesses_against_moving_that_atom_alone_eV_per_Å2": {"Nb": [6.6, 17.4, 17.4], "Si in the pure crystal": [13.8, 13.8, 13.8]}}, "HSE06": {"mean_conductivity_at_300_K_without_free_carriers_W_per_m_K": {"pure": 167, "1e17 per cm³": 167, "1e18 per cm³": 160, "1e19 per cm³": 127, "1e20 per cm³": 62.9, "1e21 per cm³": 20.0}, "defects_per_cm3_that_lower_it_by": {"a tenth": 2.7e+18, "half": 4.8e+19}, "with_1e20_defects_per_cm3": {"fall_at_300_K_percent": 62, "added_thermal_resistivity_at_300_K_m_K_per_kW": 9.9, "conductivity_at_300_K_with_part_of_the_scattering_W_per_m_K": {"the change of mass alone": 88.0, "the change of the bonds alone": 82.3}, "other_conductivities_W_per_m_K": {"at 200 K": {"pure": 302, "with_defects": 88.9}, "at 400 K": {"pure": 116, "with_defects": 50.8}, "at 600 K": {"pure": 70.9, "with_defects": 37.3}, "with boundaries that limit free paths to 20 nm, at 300 K": {"pure": 18.1, "with_defects": 11.5}, "with boundaries that limit free paths to 100 nm, at 300 K": {"pure": 46.6, "with_defects": 19.6}, "with boundaries that limit free paths to 1000 nm, at 300 K": {"pure": 97.0, "with_defects": 30.2}}, "below_which_half_of_the_heat_is_carried_by_relaxation_times_at_300_K": {"frequency_THz": {"pure": 3.0}, "free_path_nm": {"pure": 440}}, "mean_scattering_rates_of_phonons_at_300_K_per_ns": {"1 THz": {"by_the_defects": 0.34, "by_their_mass_alone": 0.16, "by_their_bonds_alone": 0.18, "in_the_pure_crystal": 0.88}, "1.5 THz": {"by_the_defects": 2.1, "by_their_mass_alone": 0.99, "by_their_bonds_alone": 1.0, "in_the_pure_crystal": 2.3}, "2 THz": {"by_the_defects": 10, "by_their_mass_alone": 4.7, "by_their_bonds_alone": 3.7, "in_the_pure_crystal": 5.0}, "3 THz": {"by_the_defects": 270, "by_their_mass_alone": 130, "by_their_bonds_alone": 43, "in_the_pure_crystal": 13}, "4 THz": {"by_the_defects": 200, "by_their_mass_alone": 93, "by_their_bonds_alone": 120, "in_the_pure_crystal": 39}, "6 THz": {"by_the_defects": 150, "by_their_mass_alone": 51, "by_their_bonds_alone": 110, "in_the_pure_crystal": 56}}}, "lowest_resonance": {"frequency_THz": 3.1}, "the_guest's_neighbours": [{"to": "3 Si", "distance_Å": 2.45, "stretching_constant_eV_per_Å2": 10.4}, {"to": "1 Si", "distance_Å": 2.8, "stretching_constant_eV_per_Å2": 2.9}, {"to": "3 Si", "distance_Å": 3.12, "stretching_constant_eV_per_Å2": 0.6}], "Si's_neighbours_in_the_pure_crystal": [{"to": "4 Si", "distance_Å": 2.35, "stretching_constant_eV_per_Å2": 8.1}], "principal_stiffnesses_against_moving_that_atom_alone_eV_per_Å2": {"Nb": [7.2, 17.7, 17.7], "Si in the pure crystal": [14.3, 14.3, 14.3]}}, "PBEsol": {"mean_conductivity_at_300_K_without_free_carriers_W_per_m_K": {"pure": 127, "1e17 per cm³": 127, "1e18 per cm³": 122, "1e19 per cm³": 99.5, "1e20 per cm³": 52.2, "1e21 per cm³": 17.3}, "defects_per_cm3_that_lower_it_by": {"a tenth": 3.2e+18, "half": 5.9e+19}, "with_1e20_defects_per_cm3": {"fall_at_300_K_percent": 59, "added_thermal_resistivity_at_300_K_m_K_per_kW": 11, "conductivity_at_300_K_with_part_of_the_scattering_W_per_m_K": {"the change of mass alone": 71.6, "the change of the bonds alone": 67.3}, "other_conductivities_W_per_m_K": {"at 200 K": {"pure": 231, "with_defects": 74.2}, "at 400 K": {"pure": 87.3, "with_defects": 41.4}, "at 600 K": {"pure": 52.9, "with_defects": 29.8}, "with boundaries that limit free paths to 20 nm, at 300 K": {"pure": 15.3, "with_defects": 9.87}, "with boundaries that limit free paths to 100 nm, at 300 K": {"pure": 36.2, "with_defects": 16.2}, "with boundaries that limit free paths to 1000 nm, at 300 K": {"pure": 73.1, "with_defects": 25.3}}, "below_which_half_of_the_heat_is_carried_by_relaxation_times_at_300_K": {"frequency_THz": {"pure": 2.6}, "free_path_nm": {"pure": 540}}, "mean_scattering_rates_of_phonons_at_300_K_per_ns": {"1 THz": {"by_the_defects": 0.45, "by_their_mass_alone": 0.2, "by_their_bonds_alone": 0.24, "in_the_pure_crystal": 1.1}, "1.5 THz": {"by_the_defects": 2.9, "by_their_mass_alone": 1.4, "by_their_bonds_alone": 1.3, "in_the_pure_crystal": 2.8}, "2 THz": {"by_the_defects": 14, "by_their_mass_alone": 7.4, "by_their_bonds_alone": 5.0, "in_the_pure_crystal": 6.3}, "3 THz": {"by_the_defects": 250, "by_their_mass_alone": 160, "by_their_bonds_alone": 97, "in_the_pure_crystal": 21}, "4 THz": {"by_the_defects": 160, "by_their_mass_alone": 54, "by_their_bonds_alone": 120, "in_the_pure_crystal": 66}, "6 THz": {"by_the_defects": 150, "by_their_mass_alone": 42, "by_their_bonds_alone": 120, "in_the_pure_crystal": 84}}}, "lowest_resonance": {"frequency_THz": 2.9}, "the_guest's_neighbours": [{"to": "3 Si", "distance_Å": 2.45, "stretching_constant_eV_per_Å2": 9.8}, {"to": "1 Si", "distance_Å": 2.76, "stretching_constant_eV_per_Å2": 2.6}, {"to": "3 Si", "distance_Å": 3.05, "stretching_constant_eV_per_Å2": 0.8}], "Si's_neighbours_in_the_pure_crystal": [{"to": "4 Si", "distance_Å": 2.35, "stretching_constant_eV_per_Å2": 7.7}], "principal_stiffnesses_against_moving_that_atom_alone_eV_per_Å2": {"Nb": [7.3, 16.5, 16.5], "Si in the pure crystal": [13.1, 13.1, 13.1]}}}, "agreement": "At 300 K, 1e20 of these defects per cm³ lower the mean conductivity by 62% in r²SCAN, 62% in HSE06 and 59% in PBEsol. So the methods agree closely on the added resistivity, whose largest value is 1.14 times the smallest. Beside that of the Si that it replaces, the guest's mean stiffness is the same in r²SCAN, 1% lower in HSE06 and 2% higher in PBEsol. In every method the changes of mass and of the bonds scatter about equally. The lowest resonance is at 3.1 THz in r²SCAN, 3.1 THz in HSE06 and 2.9 THz in PBEsol.", "structure": {"host": {"cell_in_Å": {"r²SCAN": {"a": 5.44}, "HSE06": {"a": 5.432}, "PBEsol": {"a": 5.436}}, "sites_in_r²SCAN": [["Si", "8a", 0.125, 0.125, 0.125]], "origin_choice": 2, "starting_structure": "a measured one from the Crystallography Open Database"}, "the_guest's_place_in_r²SCAN_as_fractions_of_the_cell": [0.032, 0.032, 0.218], "nearby_atoms_in_r²SCAN_in_Å_from_the_guest_with_x_along_a_and_y_in_the_plane_of_a_and_b": [["Nb", 0.0, 0.0, 0.0], ["Si", 2.12, -0.89, 0.89], ["Si", -0.89, 2.12, 0.89], ["Si", -0.89, -0.89, -2.12], ["Si", 1.61, 1.61, -1.61], ["Si", -2.18, -2.18, -0.52], ["Si", -2.18, 0.52, 2.18], ["Si", 0.52, -2.18, 2.18], ["Si", -0.84, -0.84, 3.57], ["Si", -0.84, -3.57, 0.84], ["Si", -3.57, -0.84, 0.84], ["Si", 0.54, 3.31, 2.29], ["Si", 0.54, -2.29, -3.31], ["Si", -2.29, 0.54, -3.31], ["Si", -2.29, 3.31, -0.54], ["Si", 3.31, -2.29, -0.54], ["Si", 3.31, 0.54, 2.29]]}, "notes": {"on all the methods": ["These values are for this defect alone, spread at random, with no clusters or precipitates. The higher concentrations may be far more than the crystal can dissolve.", "A charged defect comes with free carriers or with other defects that balance its charge, and their own scattering is left out, as is any heat that carriers conduct. For a shallow dopant, the free carriers can scatter more than the dopant does.", "In r²SCAN the guest has moved 0.9 Å off the site of the Si that it replaces, so it isn't a plain substitution.", "Spin–orbit coupling is left out.", "In r²SCAN, the added resistivity at 1e20 per cm³ changes by 2.7% without the finest mesh of wavevectors, by relaxation times, and by 4.3% if the second neighbours' own force constants come from the strain alone.", "In the small supercell, one k-point leaves a force of up to 0.19 eV/Å in r²SCAN on the structure that was relaxed with several. So the defect feels its periodic images strongly there, and the other methods' differences from r²SCAN are less sure.", "The pure crystal's own force constants and scattering rates were calculated once beforehand, in 83 core-hours, which the runs below leave out.", "VASP prints its BRMIX warning once in a charged cell's first, rough run, since that starts from neutral atoms' density. That one is harmless."], "on r²SCAN": ["Left free, it lost some of the symmetry of r²SCAN's structure in the small supercell, but gained only 1 meV by that. The single k-point lacks that symmetry too and is the likely cause, so it was relaxed again with the symmetry held, and that is the structure used."], "on PBEsol": ["Left free, it lost some of the symmetry of r²SCAN's structure in the small supercell, but gained only 2 meV by that. The single k-point lacks that symmetry too and is the likely cause, so it was relaxed again with the symmetry held, and that is the structure used."]}, "run_times": ["r²SCAN relaxation in VASP, 3 runs (64 to 216 atoms): 392 to 963 s each on 32 vCPUs (AMD EPYC, Intel Xeon).", "r²SCAN relaxation in VASP (64 atoms): 41 s on 16 vCPUs (Intel Xeon).", "r²SCAN force constants in VASP (64 atoms): 947 s on 16 vCPUs (AMD EPYC).", "the change in the force constants, and the supercell's stability, 4 runs: 2 s each on 4 vCPUs (AMD EPYC).", "r²SCAN force constants in VASP, 4 runs (216 atoms): 1,176 to 2,127 s each on 32 vCPUs (AMD EPYC, Intel Xeon).", "the change in the force constants, matched between the supercells, 3 runs: 1 s each on 4 vCPUs (Intel Xeon).", "the T-matrix, and the Boltzmann equation in phono3py, 3 runs: 296 to 389 s each on 16 vCPUs (Intel Xeon).", "the scattering's phase shifts, for any resonances, 3 runs: 66 to 94 s each on 16 vCPUs (AMD EPYC).", "HSE06 relaxation in VASP (64 atoms): 376 s on 16 vCPUs (AMD EPYC).", "HSE06 force constants in VASP (64 atoms): 1,664 s on 16 vCPUs (AMD EPYC).", "PBEsol relaxation in VASP, 2 runs (64 atoms): 73 to 84 s each on 16 vCPUs (Intel Xeon).", "PBEsol force constants in VASP (64 atoms): 402 s on 16 vCPUs (AMD EPYC)."]}